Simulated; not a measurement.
{"formula": "Ca2RhCu3", "space_group": "R-3m", "property": "optical response and colour of a metal", "method": {"name": "r²SCAN", "program": "dft", "known_error": "In our tests on 21 metals, its reflectance near 633 nm missed the measured one by 4 percentage points in the median, but by 19 to 28 in copper, TiN and AuAl₂, and in an earlier test by 38 in VN."}, "notes": ["The spectrum is that of independent particles, without local fields or spin–orbit coupling. The free electrons' damping isn't calculated, but taken as 0.1 eV. The transitions between bands are smeared by 0.1 eV, and their lifetimes, which would smooth peaks and dips, are left out.", "A reflectance is a flat surface's at normal incidence, and the colour is that of its mirror reflection in daylight. They and ε are means over polarisations. The film is free-standing and has that mean ε, and the sunlight is AM1.5G. The sphere is far smaller than the wavelength, and a value for a range is a mean over photon energy.", "r²SCAN puts the filled d bands of Cu too high, so any transitions from them begin too low, in a true metal by some tenths of an eV.", "The lowest plasmon is taken as the first energy at which ε₁ rises through zero with an ε₂ under 2, or under 5 if that zero is sharp. The strongest peak of energy loss can lie far higher. Over 8 eV ε₁ often grazes zero, so the plasmon can be many eV wide, and another zero could have counted. Its energy hasn't been tested against measurement."], "values": {"unscreened_plasma_energy_of_free_electrons_eV": 4.07, "polarisation_of_plasmon_and_onset": "none, as they are those of the mean ε", "lowest_plasmon_eV": 9.91, "interband_onset_eV": null, "reflectance_percent": {"450 nm": 60, "550 nm": 63, "633 nm": 64, "650 nm": 63}, "permittivity_at_633_nm": {"ε1": -8.4, "ε2": 23}, "interband_ε2": {"0.5 eV": 40, "0.75 eV": 55, "1 eV": 37, "1.25 eV": 27, "1.5 eV": 26, "2 eV": 21, "3 eV": 8.2, "5 eV": 5.4}, "plasmonic_quality_−ε1/ε2_at_633_nm": 0.37, "colour_CIELAB": {"L*": 83, "a*": 0, "b*": 3, "C*": 3}, "sunlight_absorbed_by_an_opaque_piece_percent": 37, "daylight_through_a_10_nm_film_percent": 24, "width_of_hyperbolic_range_eV": 0.0, "absorption_of_a_small_sphere_in_water_um2_per_um3": {"400 to 700 nm": 20, "700 to 1350 nm": 5.1}, "mean_interband_ε2_from_800_to_2500_nm": 38}, "structure": {"cell": {"a": 5.119, "c": 13.334}, "sites": [["Ca", "6c", 0, 0, 0.3741], ["Rh", "3a", 0, 0, 0], ["Cu", "9d", 0.5, 0, 0.5]], "relaxed_in": "r²SCAN", "starting_structure": "a calculated one from the Alexandria database"}, "ground_state": {"method": "r²SCAN", "program": "dft", "energy_above_hull_meV_per_atom": 0, "magnetic_order": "none"}, "notes_on_the_results": {"notes": ["The mean ε₁ first rises through zero at 0.57 eV, but with an ε₂ of 58 that is too damped to count as a plasmon. The lowest zero that is sharp, or has little loss, is the plasmon at 9.91 eV. By axis, the lowest plasmons are: none under 8 eV (a zero at 0.51 eV is too damped) across c and 6.59 eV (a zero at 0.60 eV is too damped) along c.", "Up to 8 eV, the mean ε₂ of the transitions between bands has a local peak of 56 at 0.7 eV. It is already over 1 at 0.3 eV, the lowest energy that is looked at, so no onset is given. A clear window, in which it stays under 1 just above the plasmon, is looked for only where the plasmon lies under 5 eV.", "At 633 nm, depending on the polarisation, it reflects 61% across c and 69% along c, a contrast of 8 points.", "The absorption of a small sphere of it in water has no strong, clear peak between 0.5 and 5 eV, but rises to 89 μm² per μm³ by 5 eV. The sphere's plasmon needs ε₁ near −3.5 and a small ε₂.", "From 0.52 eV to 1.14 eV, ε₁ is negative for one polarisation and positive for another, and that is the widest of several such stretches. But to count as hyperbolic it has to be larger in size than ε₂ in both, and no such range is 0.05 eV wide. Within that stretch it comes nearest at 0.77 eV, where ε is −19 + 66i across c and 10 + 41i along c."]}, "run_times": {"this_property": ["r²SCAN single point with independent-particle optics (6 atoms, 9×9×9 k-mesh, 46 empty bands): 14 min on 4 vCPUs (AMD EPYC)."]}}